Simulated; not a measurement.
{"material": "amorphous SiO₂/largely crystalline HfO₂ with an oxide layer of 75% B and 25% Ag", "family": "dipole layers between amorphous silica and largely crystalline hafnia", "design": {"dopant": "Ag", "codopant": "B", "share": 75}, "added_cations_1e14_per_cm2": {"Ag": 1.81, "B": 5.44}, "method": "Learned potentials made this structure. NEP89 quenched the two films, and PET-MAD relaxed them, and then, with every mass set to 25 u, melted the middle of the stack at 5000 K, held it at 3200 K for 4.5 ps, cooled it to 1400 K in 9 ps and then to 100 K, and relaxed it. r²SCAN at 500 eV (PAW, Γ point, dipole correction) then relaxed it for up to 12 steps, towards 0.12 eV/Å. Atoms tagged 0 stayed where the potentials put them, and those tagged 2 moved as one body. The undoped stacks' and crystalline oxides' values were calculated beforehand in the DFT code, with the same PAW files. A threshold shift is the vacuum step of a blank, which is the same stack with a layer of HfO₂, less this stack's.", "check_against_measurements": "This method missed its check: for six elements, differences between mean shifts were 0.32 V off, where 0.25 was allowed and predicting no change gives 0.44. That supports a large change's direction, and not its size. The other quantities are unchecked. No measured shift was compared for Ag. No measured shift was compared for B.", "limits": "There is no silicon channel, gate metal or fixed charge, and the layer was put at the interface by hand. The potentials have no explicit long-range electrostatics. PET-MAD's energies favour large dipoles more than r²SCAN's do, so it probably exaggerates differences between layers. The slab's free faces can set its gap. The melt's height is fixed by an assumed volume for each oxide, which the added thickness mostly repeats.", "note": "This is one small glass. Its step scatters from glass to glass by 0.6 to 1.2 V, depending on the layer, so only the mean of many is a prediction. A state's shares are as the DFT code divides it among the atoms, and another division would give other shares.", "zero_of_the_shifts": "The blank only adds HfO₂ to HfO₂, which should shift nothing, yet its vacuum step lies 0.26 ± 0.05 V from that of the stack with no layer, for an unknown cause. So the zero of these shifts is unsure by about that much, and those from the blank were mostly more negative than the measured ones.", "threshold_shift_of_all_cells_V": {"mean": -0.613, "standard_error": 0.095, "cells": 127, "mean_from_the_stack_with_no_layer": -0.352}, "r2SCAN": {"vacuum_step_hafnia_less_silica_eV": -0.194, "slab_gap_eV": 3.882, "highest_filled_state_shares": {"O": 0.96, "Si": 0.0, "Hf": 0.04, "B": 0.0, "Ag": 0.0}, "lowest_empty_state_shares": {"O": 0.52, "Si": 0.04, "Hf": 0.26, "B": 0.03, "Ag": 0.16}, "threshold_shift_V": -0.553, "largest_force_left_eV_per_angstrom": 0.119, "dopants": {"Ag": {"effective_coordination_number": 3.12, "oxygen_bond_angstrom": 2.347, "share_of_its_oxygens_on_Si": 0.14, "share_of_its_oxygens_on_Hf": 0.86}, "B": {"effective_coordination_number": 2.79, "oxygen_bond_angstrom": 1.354, "share_of_its_oxygens_on_Si": 0.18, "share_of_its_oxygens_on_Hf": 0.76}}, "Si_O_Si_bridges": 46, "oxygens_on_one_Si": 4, "O_O_bonds": 0}, "structure_from_the_learned_potentials": {"cell_angstrom": [10.5, 10.5, 28.0], "elements": "O Si Si O Si Si O O O O O O O O Si Si O Si O O Si O Si O O O O O O O O O Si Si Si Si O Si O O O O O O O O O Si Si Si O O Si O Si Si Si O O Si O Si O O O O O O O O Si O O O O Hf O Hf Hf O O Hf O O Hf O O O O O O O O O Hf O O O O Hf Hf O Hf Hf Hf O O Hf O Hf O O Hf Hf Hf O Hf O Hf Hf O Hf O O O O O O O O O O O O Hf O O Hf O O Hf Hf O O O B O Ag O B O B O O B B O B O O Ag O", "tags": "001111010100100111101010100001111000001110011111100001000101111000001001212112212111211222221112121212211222212222211212111111122121111222211212111111111111111111", "positions_angstrom": [[3.792, 8.636, 7.398], [7.759, 6.128, 5.665], [9.739, 1.092, 9.151], [5.793, 8.641, 12.351], [0.139, 8.664, 8.707], [2.145, 9.57, 10.828], [2.529, 9.743, 5.469], [4.133, 5.162, 9.578], [0.84, 8.974, 7.272], [9.738, 7.324, 8.758], [9.82, 1.981, 7.801], [0.315, 0.647, 5.781], [1.268, 8.596, 9.875], [5.934, 2.507, 5.375], [5.158, 8.145, 8.139], [7.364, 0.633, 11.099], [8.639, 6.538, 15.388], [3.154, 1.245, 8.804], [3.998, 3.901, 11.706], [5.305, 6.587, 7.757], [0.697, 1.386, 11.718], [7.894, 6.068, 7.276], [4.805, 5.151, 11.05], [7.062, 10.428, 5.329], [6.597, 3.08, 9.433], [6.581, 5.103, 5.217], [7.075, 1.338, 7.527], [5.059, 8.904, 5.092], [7.426, 7.683, 5.256], [5.082, 8.276, 9.757], [3.247, 8.757, 11.658], [6.074, 0.651, 10.106], [7.52, 4.127, 10.287], [0.003, 4.905, 5.804], [1.467, 10.311, 6.554], [2.9, 5.617, 5.598], [6.392, 8.9, 7.397], [5.436, 4.038, 5.682], [1.607, 4.63, 10.74], [4.463, 6.54, 11.761], [8.462, 1.294, 10.106], [0.161, 3.307, 5.651], [8.515, 2.015, 5.478], [6.409, 5.077, 10.996], [1.166, 10.351, 11.876], [0.424, 1.613, 10.131], [2.91, 2.678, 9.544], [8.529, 2.655, 12.729], [6.095, 1.645, 8.785], [7.073, 1.446, 5.908], [10.377, 5.223, 7.403], [4.625, 1.343, 8.106], [3.629, 8.592, 5.762], [8.595, 4.955, 9.426], [6.535, 8.962, 5.758], [9.963, 1.967, 6.181], [4.356, 5.309, 8.022], [1.936, 2.383, 12.057], [9.2, 5.596, 5.083], [2.644, 3.365, 10.979], [3.008, 0.118, 9.943], [4.676, 8.095, 11.335], [9.743, 9.998, 8.922], [1.372, 5.433, 5.13], [4.016, 4.548, 5.011], [2.956, 5.472, 7.224], [5.168, 4.098, 7.298], [2.117, 0.875, 7.628], [8.505, 3.647, 11.469], [3.246, 7.139, 5.19], [9.157, 5.873, 8.256], [7.283, 1.618, 12.422], [4.258, 7.336, 22.989], [1.778, 0.429, 15.241], [0.76, 10.15, 22.944], [6.014, 8.488, 18.478], [3.028, 0.292, 17.934], [0.76, 3.53, 21.454], [4.26, 8.782, 21.467], [7.133, 4.058, 16.405], [6.012, 4.945, 20.972], [2.604, 8.313, 18.05], [9.345, 4.874, 17.919], [4.219, 8.485, 19.371], [4.259, 3.529, 21.456], [8.927, 10.424, 16.961], [6.198, 10.471, 18.405], [6.012, 10.195, 20.982], [0.759, 4.896, 22.929], [7.757, 10.149, 22.944], [7.762, 4.897, 22.929], [2.51, 4.944, 20.973], [5.363, 2.083, 16.951], [2.497, 2.779, 17.21], [3.528, 1.091, 16.133], [7.757, 2.092, 22.985], [8.003, 8.758, 19.399], [7.757, 7.336, 22.988], [4.18, 2.572, 14.755], [6.009, 6.192, 22.559], [8.78, 6.622, 18.833], [4.258, 2.09, 22.987], [0.76, 8.784, 21.469], [9.718, 9.751, 18.745], [6.374, 2.719, 15.289], [2.51, 2.415, 21.172], [9.51, 7.669, 21.177], [7.759, 8.783, 21.468], [9.508, 10.196, 20.987], [5.939, 1.801, 18.856], [6.009, 7.669, 21.176], [2.509, 10.196, 20.985], [9.509, 6.19, 22.559], [9.508, 0.948, 22.568], [2.509, 6.191, 22.559], [0.184, 1.067, 18.805], [8.649, 8.553, 15.584], [0.759, 2.092, 22.984], [9.617, 2.871, 18.647], [6.009, 0.944, 22.566], [4.498, 8.363, 16.932], [8.933, 4.67, 15.827], [2.315, 6.381, 17.697], [7.67, 1.152, 15.403], [9.29, 2.299, 16.737], [6.645, 8.779, 16.311], [7.72, 2.758, 19.286], [9.508, 2.417, 21.174], [4.263, 10.148, 22.941], [3.326, 4.808, 15.131], [4.26, 4.895, 22.929], [6.956, 6.632, 18.433], [1.622, 8.925, 16.463], [0.921, 3.438, 19.326], [2.297, 1.811, 19.022], [9.51, 4.944, 20.972], [6.008, 2.416, 21.173], [7.758, 3.531, 21.455], [2.51, 7.67, 21.177], [4.169, 2.57, 19.414], [2.122, 4.709, 16.671], [2.509, 0.946, 22.567], [0.461, 4.429, 15.7], [0.759, 7.336, 22.988], [7.693, 8.511, 13.751], [1.066, 9.746, 15.528], [8.325, 3.436, 14.122], [6.506, 6.337, 14.201], [4.804, 10.201, 15.44], [4.26, 3.97, 14.613], [10.359, 9.416, 14.976], [7.12, 8.937, 12.622], [5.496, 4.352, 14.179], [9.954, 1.814, 12.682], [8.626, 1.123, 16.344], [5.305, 9.14, 16.107], [7.782, 9.692, 11.664], [0.886, 5.405, 11.513], [9.436, 7.942, 17.518], [0.207, 6.117, 12.232], [0.725, 2.344, 14.833], [0.871, 8.766, 19.269]]}, "structure_after_r2SCAN": {"cell_angstrom": [10.5, 10.5, 28.0], "elements": "O Si Si O Si Si O O O O O O O O Si Si O Si O O Si O Si O O O O O O O O O Si Si Si Si O Si O O O O O O O O O Si Si Si O O Si O Si Si Si O O Si O Si O O O O O O O O Si O O O O Hf O Hf Hf O O Hf O O Hf O O O O O O O O O Hf O O O O Hf Hf O Hf Hf Hf O O Hf O Hf O O Hf Hf Hf O Hf O Hf Hf O Hf O O O O O O O O O O O O Hf O O Hf O O Hf Hf O O O B O Ag O B O B O O B B O B O O Ag O", "tags": "001111010100100111101010100001111000001110011111100001000101111000001001212112212111211222221112121212211222212222211212111111122121111222211212111111111111111111", "positions_angstrom": [[3.792, 8.636, 7.398], [7.759, 6.128, 5.665], [9.743, 1.064, 9.133], [5.811, 8.653, 12.298], [0.15, 8.644, 8.703], [2.171, 9.511, 10.8], [2.529, 9.743, 5.469], [4.139, 5.146, 9.575], [0.84, 8.974, 7.272], [9.732, 7.317, 8.755], [9.82, 1.981, 7.801], [0.315, 0.647, 5.781], [1.295, 8.541, 9.843], [5.934, 2.507, 5.375], [5.158, 8.145, 8.139], [7.371, 0.495, 11.024], [8.638, 6.179, 15.209], [3.158, 1.225, 8.805], [3.996, 3.859, 11.688], [5.305, 6.587, 7.757], [0.716, 1.303, 11.679], [7.894, 6.068, 7.276], [4.81, 5.111, 11.049], [7.062, 10.428, 5.329], [6.58, 3.046, 9.433], [6.581, 5.103, 5.217], [7.075, 1.338, 7.527], [5.059, 8.904, 5.092], [7.426, 7.683, 5.256], [5.082, 8.248, 9.75], [3.253, 8.695, 11.642], [6.074, 0.565, 10.048], [7.522, 4.087, 10.275], [0.003, 4.905, 5.804], [1.467, 10.311, 6.554], [2.9, 5.617, 5.598], [6.392, 8.9, 7.397], [5.436, 4.038, 5.682], [1.587, 4.575, 10.778], [4.492, 6.501, 11.764], [8.445, 1.228, 10.055], [0.161, 3.307, 5.651], [8.515, 2.015, 5.478], [6.415, 5.024, 11.0], [1.179, 10.275, 11.832], [0.436, 1.568, 10.1], [2.902, 2.651, 9.545], [8.524, 2.485, 12.638], [6.094, 1.617, 8.783], [7.073, 1.446, 5.908], [10.377, 5.223, 7.403], [4.625, 1.343, 8.106], [3.629, 8.592, 5.762], [8.584, 4.94, 9.415], [6.535, 8.962, 5.758], [9.963, 1.967, 6.181], [4.356, 5.309, 8.022], [1.942, 2.303, 12.04], [9.2, 5.596, 5.083], [2.634, 3.318, 10.989], [3.027, 0.074, 9.92], [4.692, 8.055, 11.333], [9.754, 9.973, 8.903], [1.372, 5.433, 5.13], [4.016, 4.548, 5.011], [2.956, 5.472, 7.224], [5.168, 4.098, 7.298], [2.117, 0.875, 7.628], [8.501, 3.528, 11.418], [3.246, 7.139, 5.19], [9.157, 5.873, 8.256], [7.269, 1.461, 12.348], [4.288, 6.835, 22.782], [1.864, -0.004, 15.013], [0.79, 9.649, 22.737], [6.058, 8.035, 18.268], [3.058, -0.144, 17.7], [0.79, 3.03, 21.247], [4.29, 8.281, 21.26], [7.174, 3.653, 16.321], [6.042, 4.444, 20.766], [2.653, 7.878, 17.821], [9.405, 4.476, 17.779], [4.262, 8.01, 19.155], [4.289, 3.029, 21.25], [8.954, 10.014, 16.765], [6.236, 10.024, 18.202], [6.041, 9.694, 20.776], [0.789, 4.395, 22.722], [7.787, 9.649, 22.737], [7.792, 4.396, 22.722], [2.54, 4.443, 20.766], [5.406, 1.646, 16.763], [2.559, 2.366, 17.008], [3.602, 0.662, 15.92], [7.787, 1.591, 22.778], [8.043, 8.304, 19.197], [7.787, 6.836, 22.781], [4.244, 2.167, 14.551], [6.038, 5.691, 22.352], [8.841, 6.239, 18.665], [4.287, 1.589, 22.78], [0.79, 8.283, 21.263], [9.766, 9.324, 18.552], [6.423, 2.359, 15.15], [2.54, 1.915, 20.965], [9.54, 7.168, 20.971], [7.789, 8.282, 21.261], [9.538, 9.695, 20.781], [5.976, 1.35, 18.666], [6.038, 7.168, 20.97], [2.538, 9.696, 20.778], [9.538, 5.69, 22.352], [9.538, 0.448, 22.362], [2.539, 5.691, 22.352], [0.222, 0.63, 18.595], [8.709, 8.196, 15.394], [0.789, 1.591, 22.777], [9.656, 2.452, 18.465], [6.038, 0.444, 22.359], [4.545, 7.924, 16.716], [8.944, 4.339, 15.725], [2.381, 5.943, 17.48], [7.727, 0.785, 15.197], [9.346, 1.883, 16.56], [6.694, 8.343, 16.109], [7.761, 2.275, 19.085], [9.538, 1.916, 20.967], [4.293, 9.647, 22.734], [3.307, 4.37, 14.886], [4.29, 4.395, 22.723], [7.031, 6.195, 18.213], [1.7, 8.467, 16.205], [0.966, 2.989, 19.125], [2.331, 1.376, 18.801], [9.54, 4.443, 20.765], [6.037, 1.916, 20.966], [7.788, 3.03, 21.248], [2.54, 7.169, 20.97], [4.202, 2.099, 19.211], [2.149, 4.285, 16.452], [2.539, 0.446, 22.36], [0.459, 4.026, 15.528], [0.789, 6.835, 22.781], [7.781, 8.236, 13.547], [1.145, 9.315, 15.297], [8.324, 3.198, 14.044], [6.536, 5.995, 14.128], [4.864, 9.772, 15.234], [4.295, 3.564, 14.42], [10.421, 9.038, 14.763], [7.178, 8.787, 12.503], [5.541, 3.991, 14.048], [9.941, 1.66, 12.604], [8.669, 0.722, 16.152], [5.356, 8.709, 15.904], [7.837, 9.548, 11.532], [0.78, 5.268, 11.541], [9.495, 7.534, 17.31], [0.006, 5.913, 12.223], [0.737, 1.871, 14.846], [0.901, 8.309, 19.051]]}, "run_times": ["melt and quench of 2 cells with the learned potential PET-MAD, 64 runs (162 atoms): 2,825 to 5,617 s each on 4 vCPUs (AMD EPYC, Intel Xeon).", "r²SCAN relaxation, 127 runs (162 atoms): 125 to 1,172 s each on 16 vCPUs (AMD EPYC, Intel Xeon).", "HSE06 single point, 4 runs (162 atoms): 470 to 717 s each on 16 vCPUs (AMD EPYC, Intel Xeon)."]}